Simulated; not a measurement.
{"formula": "Y3Au2Ga", "space_group": "P4/mmm", "property": "Mössbauer parameters", "of": {"nucleus": "197Au"}, "method": {"name": "r²SCAN", "program": "dft", "known_error": "Those of linear gold(I) were 11 to 38% too small, and those of square-planar gold(III) up to 1.9 mm/s off, most of all where the measured one is near zero."}, "notes": ["Spin–orbit coupling is left out, which can move the gradients at and beside Au. In our tests it moved some heavy elements' by next to nothing, and Bi's in Bi₂Se₃ by over half.", "The line was fitted to shifts from −1.47 to +2.45 mm/s, so one outside that range may be further off."], "values": {"sites": {"Au": {"isomer_shift_mm_per_s": null, "quadrupole_splitting_mm_per_s": 0.18, "Vzz_1e21_V_per_m2": 1.71, "asymmetry": 0, "Vzz_axis": "along c"}}}, "structure": {"cell": {"a": 3.577, "c": 10.77}, "sites": [["Y", "1a", 0, 0, 0], ["Y", "2g", 0, 0, 0.3337], ["Au", "2h", 0.5, 0.5, 0.1703], ["Ga", "1d", 0.5, 0.5, 0.5]], "relaxed_in": "r²SCAN", "starting_structure": "a calculated one from the Alexandria database"}, "ground_state": {"method": "r²SCAN", "program": "dft", "energy_above_hull_meV_per_atom": 61, "magnetic_order": "none"}, "notes_on_the_results": {"notes": ["The parameters are for atoms at rest. Velocities are for the γ ray of 77.3 keV. The splitting has the sign of eQVzz, for the ground level's tabulated quadrupole moment Q of +547 mb (Stone, IAEA, INDC(NDS)-0833, 2021).", "At Au the isomer shift comes out as +6.02 mm/s.", "At Au, a coarser mesh of k-points changes the quadrupole splitting by 0.02 mm/s.", "By Löwdin's projections in the DFT code, Au's d orbitals hold 9.59 electrons, and dxy + dx²−y² − (dxz + dyz)/2 − dz² is 0.00, with z along the axis of Vzz. These counts move charge from anions to cations, so they compare only between sites with like neighbours, and to about 0.03 electron. A positive imbalance makes Vzz more positive, but uneven p orbitals, which aren't counted, often outweigh it.", "The isomer shift is against a source in Pt, from the density at the nucleus by a straight line that is fitted to the measured shifts of 12 sites. It misses those by nearly a fifth of their range, so the shift isn't given as a value."]}, "run_times": {"this_property": ["r²SCAN single point with electric field gradients (6 atoms, 2,890 k-points): 50 s on 4 vCPUs (Intel Xeon).", "r²SCAN single point with electric field gradients on a coarser k-mesh as a check (6 atoms, 1,296 k-points): 23 s on 4 vCPUs (Intel Xeon).", "r²SCAN single point (6 atoms, 600 k-points): 12 s on 4 vCPUs (AMD EPYC).", "Together these used 5.7 vCPU-minutes."]}}